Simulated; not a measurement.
{"formula": "ZrCu2P2", "space_group": "P-3m1", "property": "surface energy and work function", "of": {"face": "(0 0 0 1)", "termination": "Cu, with P at 0.67 Å beneath it as cut"}, "method": {"name": "r²SCAN on a slab", "program": "dft", "known_error": "In our r²SCAN tests, work functions were 0.2 eV too low on average and up to 0.7 (37 faces of 16 crystals), and five elements' mean surface energies within 21% of measurement; compounds' are untested."}, "notes": ["The surface stress is rough: in our test on one face of a metal, it went from 0.8 to 1.9 N/m with the mesh and the thickness.", "The cut breaks 24.0 Cu–Cu (2.78 Å) and 16.0 Cu–P (2.38 Å) bonds per nm², for the two new faces together.", "The slab is bare and stoichiometric. A learned potential (PET-OMat) chose its cut and starting positions, from which r²SCAN relaxed it. A reconstruction may have been missed, and no other thickness was tried."], "structure": {"cell": {"a": 3.799, "c": 6.161}, "sites": [["Zr", "1a", 0, 0, 0], ["Cu", "2d", "1/3", "2/3", 0.3614], ["P", "2d", "1/3", "2/3", 0.748]], "relaxed_in": "r²SCAN", "starting_structure": "a calculated one from the Materials Project", "slab": {"atoms": 15, "thickness_A": 18.5, "surface_cell": {"a": 3.8, "b": 3.8, "gamma": 120.0}}}, "values": {"surface_energy_J_per_m2": 0.72, "work_function_eV": 4.52, "tensile_surface_stress_averaged_over_directions_N_per_m": -1.4, "outer_atoms_move_out_from_slab_middle_A": {"Cu": -0.36}}, "ground_state": {"method": "r²SCAN", "program": "dft", "energy_above_hull_meV_per_atom": 0, "magnetic_order": "none"}, "run_times": {"this_property": ["The learned potential PET-OMat, first guess at the structure, which DFT may not use (5 atoms): 11 s on 4 vCPUs (AMD EPYC).", "The learned potential PET-OMat, screening and relaxations of candidate slabs, 3 runs (at most 112 atoms): from 25 s (1 face) to 75 s (12 faces) on 16 vCPUs, summing to 2.1 min.", "r²SCAN relaxation in a fixed cell, 3 runs (cell with vacuum): from 10 s (15 atoms, 100 k-points, 4 steps) to 33 s (25 atoms, 50 k-points, 5 steps) on 16 vCPUs (AMD EPYC), summing to 68 s.", "r²SCAN single point, 3 runs (cell with vacuum): from 10 s (15 atoms, 225 k-points) to 40 s (25 atoms, 120 k-points) on 16 vCPUs (AMD EPYC), summing to 83 s.", "r²SCAN single point, 3 runs (5 atoms): from 15 s (2,475 k-points) to 52 s (2,760 k-points) on 4 vCPUs (AMD EPYC), summing to 1.9 min.", "Together these used 83 vCPU-minutes.", "These runs were for 3 cuts of its faces together."]}}